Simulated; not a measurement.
{"formula": "CaLa2Au3", "space_group": "Cmmm", "property": "relaxed structure and formation energy", "method": {"name": "r²SCAN", "program": "our DFT code", "known_error": "On alloys and other crystals with few anions or none in our tests, it missed measured formation enthalpies by 0.05 eV per atom and volumes by 1.5% on average. Its competing phases and elements may have used any of our builds. Put on one zero, their energies agreed within 0.13 meV per atom in nine of ten, but about one magnetic run in fifty ended in another state."}, "notes": ["A learned potential took the relaxation's first steps, and DFT finished it. No distortion of lower symmetry was looked for, except any that an order of spins or orbitals brings, so the crystal may be unstable against one.", "The values with spin–orbit coupling rest on a further run, with no atom moved. All the others leave it out. In our tests on six compounds, our DFT code and VASP differed by 0.01 eV per atom on average in the coupling's effect on the formation energy.", "The hull is built from a list of measured and predicted phases of these elements, in the same method. Most of those were relaxed by a learned potential and then loosely by DFT, which in a few left the potential's cell as it was.", "In our tests the cohesive energies of 22 transition metals missed by 0.4 eV per atom on average, and a compound carries its elements' errors in proportion.", "The states at the Fermi level are averaged over about 0.1 eV.", "A label such as Au1 counts that element's sites, in the structure's order.", "The formation energy is relative to fcc Ca, double hcp La and fcc Au.", "Our list of phases has no other structure of this formula, so none was compared."], "values": {"formation_energy_eV_per_atom": -0.842, "energy_above_hull_meV_per_atom": 47, "cohesive_energy_eV_per_atom": 4.21, "band_gap_eV": 0.0, "states_at_fermi_level_per_eV_per_atom": 0.73, "unenhanced_sommerfeld_coefficient_mJ_per_K2_per_mol_of_atoms": 1.71, "density_g_per_cm3": 9.71, "volume_Å3_per_atom": 25.9, "magnetic_order": "none", "formation_energy_with_spin_orbit_eV_per_atom": -0.855, "band_gap_with_spin_orbit_eV": 0.0, "states_at_fermi_level_with_spin_orbit_per_eV_per_atom": 0.7, "dimensions_of_bonding": 3, "is_polar": false, "nearest_neighbours_Å": {"La–Au": 3.17, "Ca–Au": 3.22}, "neighbours": {"Ca": "8 Au (4 at 3.22 and 4 at 3.33 Å), 4 La at 3.68 Å and 2 Ca at 3.70 Å", "La": "8 Au (2 at 3.17, 4 at 3.22 and 2 at 3.23 Å), 2 Ca at 3.68 Å and 4 La (2 at 3.70 and 2 at 3.87 Å)", "Au1": "4 La at 3.17 Å and 4 Ca at 3.22 Å", "Au2": "6 La (4 at 3.22 and 2 at 3.23 Å), 2 Ca at 3.33 Å and 2 Au at 3.60 Å"}, "lowest_mixture_of_other_formulas": [{"formula": "CaLaAu2", "space_group": "P2_1/m", "share_of_atoms": 0.667, "formation_energy_eV_per_atom": -0.883, "structure_is_by_analogy": true}, {"formula": "LaAu", "space_group": "Cmcm", "share_of_atoms": 0.333, "formation_energy_eV_per_atom": -0.9, "structure_is_from": "the Materials Project"}], "energy_above_that_mixture_meV_per_atom": 47}, "structure": {"cell": {"a": 5.26, "b": 15.951, "c": 3.705}, "sites": [["Ca", "2a", 0, 0, 0], ["La", "4i", 0, 0.3389, 0], ["Au", "2c", 0.5, 0, 0.5], ["Au", "4j", 0, 0.1732, 0.5]], "relaxed_in": "r²SCAN", "before_relaxation": {"source": "a calculated one from the Alexandria database", "space_group": "Cmmm", "cell": {"a": 5.282, "b": 15.949, "c": 3.738}, "sites": [["Ca", "2a", 0, 0, 0], ["La", "4i", 0, 0.338, 0], ["Au", "2c", 0.5, 0, 0.5], ["Au", "4j", 0, 0.1717, 0.5]]}}, "notes_on_the_results": {"notes": ["No lower state came from starting with parallel or opposed spins."]}, "run_times": {"relaxation_and_ground_state": ["The learned potential PET-MAD, first guess at the structure, which DFT may not use (6 atoms): 10 s on 4 vCPUs (AMD EPYC).", "Our DFT code, r²SCAN single point, 12 runs: from 8 s (6 atoms, 240 k-points, light settings) to 33 s (12 atoms, 120 k-points, spin-polarised, light settings) on 4 vCPUs (AMD EPYC), summing to 3.9 min.", "Our DFT code, r²SCAN single point (12 atoms, 144 k-points, spin-polarised, light settings): 14 s on 16 vCPUs (AMD EPYC).", "Our DFT code, r²SCAN relaxation (6 atoms, 240 k-points, 5 steps): 20 s on 4 vCPUs (AMD EPYC).", "Our DFT code, r²SCAN relaxation (6 atoms, 560 k-points, 5 steps): 14 s on 16 vCPUs (AMD EPYC).", "Our DFT code, r²SCAN single point with band energies (6 atoms, 288 k-points, bands at 236 k-points): 14 s on 16 vCPUs (AMD EPYC).", "Our DFT code, r²SCAN single point with density of states (6 atoms, 140 k-points, 1,120-point k-mesh for the density of states): 23 s on 4 vCPUs (AMD EPYC).", "Our DFT code, r²SCAN+SOC single point with density of states (6 atoms, 140 k-points, 1,120-point k-mesh for the density of states): 25 s on 16 vCPUs (AMD EPYC).", "Together these used 37 vCPU-minutes."]}}